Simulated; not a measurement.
{"formula": "Sc2IrGa", "space_group": "P4/mmm", "property": "plasma frequency and Fermi velocity", "method": {"name": "r²SCAN", "program": "The DFT code and BoltzTraP2 26.3.1", "known_error": "In our tests on 28 metals, its plasma frequencies missed the measured ones by 13% in the median and were mostly too high, most of all in the magnets Fe and FeSn, at 1.7 and 2.6 times the measured."}, "notes": ["BoltzTraP2 interpolated the bands from 1744 irreducible k-points. The sums over the Fermi surface are at 300 K, without spin–orbit coupling. The plasma frequency is Drude's, unscreened. All electrons are taken to have one mean free path λ, which isn't calculated. Correlations that make electrons heavier are left out."], "caution": "The crystal's structure or ground state is in some doubt; see the notes after the results.", "values": {"plasma_frequency_eV": 3.85, "rms_fermi_velocity_1e5_m_per_s": 4.89, "resistivity_times_mean_free_path_1e-16_ohm_m2": 17.4, "lowest_plasma_frequency_eV": 3.19, "highest_plasma_frequency_eV": 4.13, "resistivity_times_mean_free_path_along_best_axis_1e-16_ohm_m2": 14.5, "resistivity_times_mean_free_path_along_worst_axis_1e-16_ohm_m2": 29.5}, "structure": {"cell": {"a": 4.654, "c": 3.224}, "sites": [["Sc", "2e", 0, 0.5, 0.5], ["Ir", "1a", 0, 0, 0], ["Ga", "1c", 0.5, 0.5, 0]], "relaxed_in": "r²SCAN", "starting_structure": "a calculated one from the Alexandria database"}, "ground_state": {"method": "r²SCAN", "program": "dft", "energy_above_hull_meV_per_atom": 22, "magnetic_order": "none"}, "notes_on_the_results": {"notes": ["The plasma frequency is 4.13 eV in the ab plane and 3.19 along c, with a root mean square of 3.85. On their own k-mesh, these sums have 0.41 states per eV and atom at the Fermi level.", "The resistivity times λ is 14.5 × 10⁻¹⁶ Ω m² in the ab plane and 29.5 along c, with a harmonic mean of 17.4.", "The remaining notes are on the crystal's structure and ground state.", "Another structure of this formula, one from OQMD in space group P4/mmm too but with its atoms arranged differently, lies 7 meV per atom below the crystal."]}, "run_times": {"this_property": ["r²SCAN single point with band energies, 6 runs (4 atoms, 576 k-points): from 9 s (bands at 110 k-points) to 17 s (bands at 675 k-points) on 4 vCPUs (AMD EPYC), summing to 71 s.", "r²SCAN single point with band energies (4 atoms, 576 k-points, bands at 1,744 k-points): 9 s on 16 vCPUs (AMD EPYC).", "BoltzTraP2, band interpolation and Boltzmann transport, 4 runs (4 atoms, 4 bands): from 5 s (110 irreducible k-points) to 25 s (1,744 irreducible k-points) on 4 vCPUs (AMD EPYC), summing to 47 s.", "Together these used 10 vCPU-minutes."]}}